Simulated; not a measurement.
{"formula": "SrPd2Al", "space_group": "P6_3/mmc", "property": "optical response and colour of a metal", "method": {"name": "r²SCAN", "program": "dft", "known_error": "In our tests on 21 metals, its reflectance near 633 nm missed the measured one by 4 percentage points in the median, but by 19 to 28 in copper, TiN and AuAl₂, and in an earlier test by 38 in VN."}, "notes": ["The spectrum is that of independent particles, without local fields or spin–orbit coupling. The free electrons' damping isn't calculated, but taken as 0.1 eV. The transitions between bands are smeared by 0.1 eV, and their lifetimes, which would smooth peaks and dips, are left out.", "A reflectance is a flat surface's at normal incidence, and the colour is that of its mirror reflection in daylight. They and ε are means over polarisations. The film is free-standing and has that mean ε, and the sunlight is AM1.5G. The sphere is far smaller than the wavelength, and a value for a range is a mean over photon energy. The dip is the lowest clear local minimum from 390 to 750 nm, and its place is only rough.", "The lowest plasmon is taken as the first energy at which ε₁ rises through zero with an ε₂ under 2, or under 5 if that zero is sharp. The strongest peak of energy loss can lie far higher. Over 8 eV ε₁ often grazes zero, so the plasmon can be many eV wide, and another zero could have counted. Its energy hasn't been tested against measurement."], "structure": {"cell": {"a": 4.347, "c": 10.746}, "sites": [["Sr", "2c", "1/3", "2/3", 0.25], ["Pd", "4f", "1/3", "2/3", 0.5517], ["Al", "2a", 0, 0, 0]], "relaxed_in": "r²SCAN", "starting_structure": "a calculated one from the Alexandria database"}, "values": {"unscreened_plasma_energy_of_free_electrons_eV": 5.67, "least_unscreened_plasma_energy_over_polarisations_eV": 3.51, "polarisation_of_plasmon_and_onset": "across c", "lowest_plasmon_eV": 10.57, "interband_onset_eV": null, "reflectance_percent": {"450 nm": 39, "550 nm": 50, "633 nm": 64, "650 nm": 66}, "permittivity_at_633_nm": {"ε1": -5.1, "ε2": 4.5}, "dip_in_reflectance": {"wavelength_nm": 440, "reflectance_percent": 38}, "interband_ε2": {"0.5 eV": 49, "0.75 eV": 18, "1 eV": 16, "1.25 eV": 7.6, "1.5 eV": 4.9, "2 eV": 4.4, "3 eV": 6.7, "5 eV": 4.0}, "plasmonic_quality_−ε1/ε2_at_633_nm": 1.1, "colour_CIELAB": {"L*": 77, "a*": 6, "b*": 13, "C*": 14}, "sunlight_absorbed_by_an_opaque_piece_percent": 33, "daylight_through_a_10_nm_film_percent": 55, "width_of_hyperbolic_range_eV": 0.0, "absorption_of_a_small_sphere_in_water_um2_per_um3": {"400 to 700 nm": 33, "700 to 1350 nm": 5.7}, "mean_interband_ε2_from_800_to_2500_nm": 15}, "ground_state": {"method": "r²SCAN", "program": "dft", "energy_above_hull_meV_per_atom": 23, "magnetic_order": "none"}, "notes_on_the_results": {"notes": ["The free electrons' plasma energy is 5.67 eV (6.5 across c and 3.5 along c). The plasmon is given for light polarised across c, where the crystal conducts best. That polarisation's ε₁ first rises through zero at 6.13 eV, but with an ε₂ of 2.1 that is too damped to count as a plasmon. With such a loss a zero counts only if its width is under a fifth of its energy, and this one's width is more than that energy. The lowest zero that is sharp, or has little loss, is the plasmon at 10.57 eV.", "Up to 8 eV, the mean ε₂ of the transitions between bands has local peaks of 7.0 at 2.5 eV and 2.8 at 7.3 eV. For light polarised across c, the ε₂ of the transitions between bands is already over 1 at 0.3 eV, the lowest energy that is looked at, so no onset is given. A clear window, in which it stays under 1 just above the plasmon, is looked for only where the plasmon lies under 5 eV.", "At 633 nm, by axis, ε is −9.0 + 3.3i across c and 2.9 + 6.9i along c. Depending on the polarisation, it reflects 81% across c and 30% along c, a contrast of 51 points.", "The absorption of a small sphere of it in water has no strong, clear peak between 0.5 and 5 eV, but rises to 99 μm² per μm³ by 5 eV. The sphere's plasmon needs ε₁ near −3.5 and a small ε₂.", "From 1.69 eV to 4.25 eV, ε₁ is negative for one polarisation and positive for another, and that is the widest of several such stretches. But to count as hyperbolic it has to be larger in size than ε₂ in both, and no such range is 0.05 eV wide. Within that stretch it comes nearest at 3.32 eV, where ε is −3.0 + 6.2i across c and 3.4 + 6.4i along c.", "The remaining notes are on the crystal's structure and ground state.", "Another structure of this formula, one from Alexandria in space group Pmmn, lies 13 meV per atom below the crystal."]}, "run_times": {"this_property": ["r²SCAN single point with independent-particle optics (8 atoms, 400 k-points, 132 bands, k·p interpolation between the k-points): 2.6 min on 4 vCPUs (Intel Xeon)."]}}